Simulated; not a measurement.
{"formula": "C18H14O", "space_group": "P2_1", "property": "orbital make-up of the electronic states", "method": {"name": "r²SCAN+rVV10, with Löwdin's projections of the states", "program": "our DFT code", "known_error": "In our tests on 61 crystals, our DFT code and VASP agreed within 0.05 eV on a centre and 1 point on a share nine times in ten, but another choice of orbitals often changes a share by 10 to 60% of itself, and typically moves a centre by 0.1 eV, or by 0.3 for an early metal's d and 0.7 for a metal's p."}, "notes": ["Our DFT code projects the states on free atoms' orbitals, made orthogonal by Löwdin's method, and our own script averages over energy, so counts and shares are approximate.", "A shell's centre is the mean energy of the middle 80% of its filled states, over all its element's atoms, and its marks are the means around their 10% and 90% points. Its count includes its share of the bonds, so a formally empty shell has one too.", "What a shell has below the lowest energy that is counted, as in the 2s bands of N, O and F, is left out, so its count can be short.", "Energies are from the valence-band top, and states are counted down to −12 eV. A shell may have gaps between its marks, so its centre is a mean and needn't be a level. Weight in a distant band can pull a mark far out, and the centre too.", "The shares of the highest filled and the lowest empty state are means over any states that are degenerate with them. Those within 0.3 eV can differ, since a flatter band nearby can outweigh that state.", "The rest of the states lies in shells that aren't named, such as most elements' outer s, or in no orbital, as between the atoms.", "The remaining notes are on the crystal's structure and ground state.", "In a crystal of molecules, the gap in r²SCAN+rVV10 was typically 35 to 45% narrower than by G₀W₀ in our tests."], "values": {"filled_shells": {"C 2p": {"electrons_per_atom": 2.8, "centre_eV": -4.88, "lower_mark_eV": -9.5, "upper_mark_eV": -1.4}, "H 1s": {"electrons_per_atom": 0.7, "centre_eV": -6.23, "lower_mark_eV": -9.9, "upper_mark_eV": -3.5}, "O 2p": {"electrons_per_atom": 4.7, "centre_eV": -4.64, "lower_mark_eV": -9.1, "upper_mark_eV": -1.9}}, "shares_within_0.3_eV_of_the_valence_band_top_percent": {"C 2p": 99, "the rest": 1}, "shares_within_0.3_eV_of_the_conduction_band_bottom_percent": {"C 2p": 95, "H 1s": 1, "the rest": 4}, "shares_of_the_highest_filled_state_percent": {"C 2p": 99, "the rest": 1}, "shares_of_the_lowest_empty_state_percent": {"C 2p": 94, "H 1s": 1, "the rest": 4}}, "structure": {"cell": {"a": 10.306, "b": 4.701, "c": 13.619, "beta": 98.23}, "sites": [["C", "2a", 0.0074, 0.0098, 0.218], ["C", "2a", 0.028, 0.4492, 0.6878], ["C", "2a", 0.0394, 0.0821, 0.3966], ["C", "2a", 0.0657, 0.3602, 0.8712], ["C", "2a", 0.107, 0.2041, 0.2104], ["C", "2a", 0.1303, 0.255, 0.6787], ["C", "2a", 0.1383, 0.2758, 0.3876], ["C", "2a", 0.1714, 0.3393, 0.2946], ["C", "2a", 0.2024, 0.4966, 0.9006], ["C", "2a", 0.2199, 0.0905, 0.6738], ["C", "2a", 0.2939, 0.3085, 0.9596], ["C", "2a", 0.3213, 0.8948, 0.664], ["C", "2a", 0.3244, 0.7581, 0.5728], ["C", "2a", 0.3696, 0.1417, 0.004], ["C", "2a", 0.419, 0.8324, 0.7441], ["C", "2a", 0.4215, 0.5608, 0.5624], ["C", "2a", 0.4823, 0, 0.3581], ["C", "2a", 0.4836, 0.1367, 0.2675], ["H", "2a", 0.0025, 0.0396, 0.0147], ["H", "2a", 0.0132, 0.0321, 0.469], ["H", "2a", 0.0797, 0.1386, 0.8503], ["H", "2a", 0.1359, 0.2482, 0.1384], ["H", "2a", 0.1895, 0.375, 0.4539], ["H", "2a", 0.1909, 0.6958, 0.9402], ["H", "2a", 0.2483, 0.4918, 0.2871], ["H", "2a", 0.2428, 0.5525, 0.8331], ["H", "2a", 0.2497, 0.8097, 0.511], ["H", "2a", 0.4178, 0.9403, 0.8144], ["H", "2a", 0.4057, 0.8478, 0.3667], ["H", "2a", 0.423, 0.4542, 0.492], ["H", "2a", 0.4072, 0.0928, 0.2061], ["H", "2a", 0.439, -0.0058, 0.0404], ["O", "2a", 0.0051, 0.8509, 0.047]], "relaxed_in": "r²SCAN+rVV10", "starting_structure": "a measured one from the Crystallography Open Database"}, "ground_state": {"method": "r²SCAN+rVV10", "program": "our DFT code", "energy_above_hull_meV_per_atom": 279, "magnetic_order": "none"}, "run_times": {"this_property": ["Our DFT code, r²SCAN+rVV10 single point with density of states (66 atoms, 54 k-points, 360-point k-mesh for the density of states): 6.8 min on 16 vCPUs (Intel Xeon)."]}}